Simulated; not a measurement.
{"formula": "Y6Bi3SbTe2", "space_group": "C2/m", "property": "orbital make-up of the electronic states", "method": {"name": "r²SCAN+rVV10, with Löwdin's projections of the states", "program": "our DFT code", "known_error": "In our tests on 61 crystals, our DFT code and VASP agreed within 0.05 eV on a centre and 1 point on a share nine times in ten, but another choice of orbitals often changes a share by 10 to 60% of itself, and typically moves a centre by 0.1 eV, or by 0.3 for an early metal's d and 0.7 for a metal's p."}, "notes": ["Our DFT code projects the states on free atoms' orbitals, made orthogonal by Löwdin's method, and our own script averages over energy, so counts and shares are approximate.", "A shell's centre is the mean energy of the middle 80% of its filled states, over all its element's atoms, and its marks are the means around their 10% and 90% points. Its count includes its share of the bonds, so a formally empty shell has one too.", "Energies are from the Fermi level, and states are counted down to −17 eV. A shell may have gaps between its marks, so its centre is a mean and needn't be a level. Weight in a distant band can pull a mark far out, and the centre too.", "Densities of states are of both spins, and are converged to about 5%, except beside narrow peaks and in dips. Those at the Fermi level are averaged over about 0.1 eV, so beside a steep edge they take in its tail.", "The rest of the states lies in shells that aren't named, such as most elements' outer s, or in no orbital, as between the atoms. Most metals' empty p shells aren't projected on, so their neighbours' counts and shares take in part of that weight.", "The d shell of Y is wide enough to take in part of the neighbours' states, so its weight in the filled states and at the Fermi level can be too high.", "These states are calculated without spin–orbit coupling, which would split Bi 6p, Sb 5p and Te 5p."], "values": {"filled_shells": {"Y 4d": {"electrons_per_atom": 2.0, "centre_eV": null, "lower_mark_eV": null, "upper_mark_eV": -0.7}, "Bi 6s": {"electrons_per_atom": 1.6, "centre_eV": -11.43, "lower_mark_eV": -11.7, "upper_mark_eV": -11.0}, "Bi 6p": {"electrons_per_atom": 3.9, "centre_eV": -2.84, "lower_mark_eV": -4.4, "upper_mark_eV": -1.8}, "Sb 5s": {"electrons_per_atom": 1.5, "centre_eV": -9.89, "lower_mark_eV": -10.0, "upper_mark_eV": -9.2}, "Sb 5p": {"electrons_per_atom": 3.9, "centre_eV": -2.99, "lower_mark_eV": -4.4, "upper_mark_eV": -1.9}, "Te 5s": {"electrons_per_atom": 1.6, "centre_eV": -12.74, "lower_mark_eV": -13.0, "upper_mark_eV": -12.3}, "Te 5p": {"electrons_per_atom": 4.6, "centre_eV": -4.44, "lower_mark_eV": -5.4, "upper_mark_eV": -3.0}}, "states_at_the_fermi_level_per_eV_per_atom": 0.31, "mean_states_per_eV_per_atom_in_ranges_from_the_fermi_level": {"−1.5 to 0 eV": 0.15, "−0.3 to 0 eV": 0.27, "0 to 0.3 eV": 0.34, "0 to 1.5 eV": 0.66}, "shares_at_the_fermi_level_percent": {"Y 4d": 82, "Bi 6p": 7, "Te 5p": 3, "Sb 5p": 2, "the rest": 6}, "states_at_the_fermi_level_per_eV_per_atom_of_its_element": {"Y 4d": 0.5, "Bi 6s": 0.003, "Bi 6p": 0.082, "Sb 5s": 0.003, "Sb 5p": 0.066, "Te 5s": 0.004, "Te 5p": 0.061}}, "structure": {"cell": {"a": 19.189, "b": 4.405, "c": 8.796, "beta": 103.2}, "sites": [["Y", "4i", 0.164, 0, 0.5788], ["Y", "4i", 0.1649, 0, 0.0857], ["Y", "4i", 0.4986, 0, 0.7445], ["Bi", "2a", 0, 0, 0], ["Bi", "4i", 0.3315, 0, 0.6667], ["Sb", "2c", 0, 0, 0.5], ["Te", "4i", 0.3328, 0, 0.1655]], "relaxed_in": "r²SCAN+rVV10", "starting_structure": "a calculated one from the Alexandria database"}, "ground_state": {"method": "r²SCAN+rVV10", "program": "our DFT code", "energy_above_hull_meV_per_atom": 6, "magnetic_order": "none"}, "notes_on_the_results": {"notes": ["Part of Y 4d lies far down, among the s bands, which pull its lower mark down to −8.6 eV, and can pull its centre too, which comes out at −3.13 eV, so neither is given as a value.", "Within 1.5 eV of the Fermi level the density of states, per eV and atom and averaged over about 0.1 eV, is highest (1.13) at the upper end of that range. Within 1.5 eV of the Fermi level it is lowest (0.078) at −1.05 eV."]}, "run_times": {"this_property": ["Our DFT code, r²SCAN+rVV10 single point with density of states (12 atoms, 256 k-points, 1,800-point k-mesh for the density of states): 3.1 min on 16 vCPUs (Intel Xeon)."]}}